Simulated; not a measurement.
{"formula": "Nb3O7F", "space_group": "Cmmm", "property": "elastic stiffness", "method": {"name": "r²SCAN, from the stresses under small strains with the atoms relaxed, at 0 K", "program": "dft", "known_error": "In our tests of r²SCAN on semiconductors and insulators without moments, the bulk modulus was typically 6% from the measured one (167 crystals), and the shear modulus 4%, mostly too high (57)."}, "notes": ["The remaining notes are on the crystal's structure and ground state.", "The gap in r²SCAN is typically 20 to 30% too narrow, by our tests."], "caution": "Some of these results are doubtful; see the notes after them.", "structure": {"cell": {"a": 6.457, "b": 10.72, "c": 3.84}, "sites": [["Nb", "2a", 0, 0, 0], ["Nb", "4i", 0, 0.3017, 0], ["O", "2d", 0, 0, 0.5], ["O", "4j", 0, 0.315, 0.5], ["O", "8p", 0.1911, 0.1462, 0], ["F", "2b", 0.5, 0, 0]], "relaxed_in": "r²SCAN", "starting_structure": "a calculated one from the Materials Project"}, "values": {"bulk_modulus_GPa": null, "shear_modulus_GPa": null, "young_modulus_GPa": null, "poisson_ratio": null, "elastically_stable": null, "elastic_constants_GPa": null, "density_g_per_cm3": 5.12}, "measured": ["Measured: density 4.37 g/cm³ (orthorhombic, calculated from X-ray cell)."], "ground_state": {"method": "r²SCAN", "program": "dft", "energy_above_hull_meV_per_atom": 16, "magnetic_order": "none"}, "notes_on_the_results": {"notes": ["A strain of about 1% moves atoms by up to 0.12 Å, which gains up to 4 meV per atom, so the crystal is unstable or nearly so, and there are no reliable elastic constants.", "A linear fit to the stresses all the same gives, in GPa, C₁₁ = 395, C₁₂ = 181, C₁₃ = 75.6, C₂₂ = 446, C₂₃ = 50.1, C₃₃ = 687, C₄₄ = 49.9, C₅₅ = 66.6, C₆₆ = 111 (atoms relaxed under strains of about 1%, x along a and y in the plane of a and b). Hill's mean of those gives a bulk modulus of 236 GPa and a shear modulus of 108 GPa. These numbers may be far off, and don't count as results.", "The remaining notes are on the crystal's structure and ground state.", "Another structure of this formula, one built by analogy with a form of Np₃O₇F, in space group Cm, lies 15 meV per atom below the crystal."]}, "run_times": {"this_property": ["r²SCAN relaxation in a fixed cell for the elastic constants, 5 runs (11 atoms, 144 k-points): from 13 s (5 steps) to 31 s (7 steps) on 4 vCPUs (Intel Xeon), summing to 2.0 min.", "r²SCAN relaxation in a fixed cell for the elastic constants (11 atoms, 144 k-points, 4 steps): 8 s on 16 vCPUs (AMD EPYC).", "r²SCAN single point for the elastic constants (11 atoms, 144 k-points): 5 s on 4 vCPUs (AMD EPYC 9R45).", "Together these used 10 vCPU-minutes."]}}